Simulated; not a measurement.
{"formula": "MgNi2O4", "space_group": "Cm", "property": "band gap", "method": {"name": "HSE06, without phonons or spin–orbit coupling", "program": "dft", "known_error": "In our tests on 44 magnetic insulators of 3d metals, HSE06 missed the measured gap, mostly an edge of absorption, by 0.7 eV on average, and was usually too wide."}, "notes": ["The least direct gap is taken within one spin.", "HSE06 can hold up moments and open a false gap in a compound that is really a metal, as many with one d electron or a mixed valence are.", "Coordinates of k are in the reciprocal axes of the conventional cell.", "The remaining notes are on the crystal's structure and ground state.", "r²SCAN+U can choose the wrong magnetic order, or give one to a crystal that really has none.", "With a U, an order of the d orbitals can distort a crystal far more than it really does."], "values": {"band_gap_eV": 1.2, "gap_type": "indirect", "valence_top_at": "Γ", "conduction_bottom_at": "zone-boundary point k = (0.5, 0.5, −0.5)", "least_direct_gap_eV": 1.78, "least_direct_gap_at": "zone-boundary point k = (0.5, 0.5, −0.5)", "sizes_of_the_largest_moments_within_atomic_spheres_μB": {"Ni": 1.67, "O": 0.17}}, "structure": {"cell": {"a": 10.057, "b": 5.781, "c": 5.823, "beta": 125.26}, "sites": [["Mg", "2a", 0, 0, 0], ["Mg", "2a", 0.3778, 0, 0.1528], ["Ni", "2a", 0.0017, 0, 0.4996], ["Ni", "2a", 0.6225, 0, 0.8559], ["Ni", "4b", 0.2493, 0.249, 0.5002], ["O", "2a", 0.2309, 0, 0.7374], ["O", "2a", 0.2434, 0, 0.2898], ["O", "2a", 0.7547, 0, 0.7121], ["O", "2a", 0.7732, 0, 0.2621], ["O", "4b", 0.0182, 0.226, 0.2845], ["O", "4b", 0.4826, 0.2719, 0.7119]], "relaxed_in": "r²SCAN+U (U = 2.4 eV on Ni)", "starting_structure": "a calculated one from the Alexandria database"}, "ground_state": {"method": "r²SCAN+U", "program": "dft", "energy_above_hull_meV_per_atom": 54, "band_gap_eV": 0.17, "magnetic_order": "ferrimagnetic"}, "notes_on_the_results": {"notes": ["Both edges belong to the spin of the negative moments.", "The remaining notes are on the crystal's structure and ground state.", "The crystal's relaxation began in space group R3m with 14 atoms in the primitive cell, and didn't keep that symmetry.", "Another structure of this formula, one from our own calculations in space group Imma, lies 50 meV per atom below the crystal."]}, "run_times": {"this_property": ["HSE06 single point with band energies, 2 runs (14 atoms, 48 k-points, spin-polarised): 45 s (bands at 3 k-points) and 56 s (bands at 7 k-points) on 16 vCPUs (AMD EPYC)."]}}